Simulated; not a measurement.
{"formula": "TaMo3Ga2C2", "space_group": "P3m1", "property": "orbital make-up of the electronic states", "method": {"name": "r²SCAN, with Löwdin's projections of the states", "program": "our DFT code", "known_error": "In our tests on 61 crystals, our DFT code and VASP agreed within 0.05 eV on a centre and 1 point on a share nine times in ten, but another choice of orbitals often changes a share by 10 to 60% of itself, and typically moves a centre by 0.1 eV, or by 0.3 for an early metal's d and 0.7 for a metal's p."}, "notes": ["Our DFT code projects the states on free atoms' orbitals, made orthogonal by Löwdin's method, and our own script averages over energy, so counts and shares are approximate.", "A shell's centre is the mean energy of the middle 80% of its filled states, over all its element's atoms, and its marks are the means around their 10% and 90% points. Its count includes its share of the bonds, so a formally empty shell has one too.", "Energies are from the Fermi level, and states are counted down to −17 eV. A shell may have gaps between its marks, so its centre is a mean and needn't be a level. Weight in a distant band can pull a mark far out, and the centre too.", "Densities of states are of both spins, and are converged to about 5%, except beside narrow peaks and in dips. Those at the Fermi level are averaged over about 0.1 eV, so beside a steep edge they take in its tail.", "The rest of the states lies in shells that aren't named, such as most elements' outer s, or in no orbital, as between the atoms. Most metals' empty p shells aren't projected on, so their neighbours' counts and shares take in part of that weight.", "These states are calculated without spin–orbit coupling, which would split Ta 5d."], "values": {"filled_shells": {"Ta 5d": {"electrons_per_atom": 3.9, "centre_eV": -3.88, "lower_mark_eV": null, "upper_mark_eV": -0.9}, "Mo 4d": {"electrons_per_atom": 5.1, "centre_eV": -3.57, "lower_mark_eV": -8.0, "upper_mark_eV": -0.7}, "Ga 4s": {"electrons_per_atom": 1.1, "centre_eV": -6.94, "lower_mark_eV": -9.4, "upper_mark_eV": -3.8}, "Ga 4p": {"electrons_per_atom": 2.1, "centre_eV": -3.64, "lower_mark_eV": -8.0, "upper_mark_eV": -1.5}, "C 2p": {"electrons_per_atom": 3.1, "centre_eV": -5.73, "lower_mark_eV": -7.2, "upper_mark_eV": -3.9}}, "states_at_the_fermi_level_per_eV_per_atom": 0.53, "mean_states_per_eV_per_atom_in_ranges_from_the_fermi_level": {"−1.5 to 0 eV": 0.4, "−0.3 to 0 eV": 0.43, "0 to 0.3 eV": 0.62, "0 to 1.5 eV": 0.7}, "shares_at_the_fermi_level_percent": {"Mo 4d": 63, "Ta 5d": 17, "Ga 4p": 9, "C 2p": 6, "Ga 4s": 3, "the rest": 3}, "states_at_the_fermi_level_per_eV_per_atom_of_its_element": {"Ta 5d": 0.73, "Mo 4d": 0.89, "Ga 4s": 0.072, "Ga 4p": 0.19, "C 2p": 0.12}}, "structure": {"cell": {"a": 3.091, "c": 13.057}, "sites": [["Ta", "1a", 0, 0, 0], ["Mo", "1a", 0, 0, 0.3235], ["Mo", "1b", "1/3", "2/3", 0.4986], ["Mo", "1b", "1/3", "2/3", 0.8191], ["Ga", "1a", 0, 0, 0.6582], ["Ga", "1b", "1/3", "2/3", 0.1662], ["C", "1c", "2/3", "1/3", 0.4111], ["C", "1c", "2/3", "1/3", 0.9058]], "relaxed_in": "r²SCAN", "starting_structure": "a calculated one, made by putting other elements into a structure from the Materials Project or the Crystallography Open Database and relaxing it with the learned potential PET-OMat"}, "ground_state": {"method": "r²SCAN", "program": "our DFT code", "energy_above_hull_meV_per_atom": 69, "magnetic_order": "none"}, "notes_on_the_results": {"notes": ["Part of Ta 5d lies far down, among the s bands, which pull its lower mark down to −8.9 eV, so that isn't given as a value.", "Within 1.5 eV of the Fermi level the density of states, per eV and atom and averaged over about 0.1 eV, is highest (1.07) at +1.10 eV. It stays above half of that from +0.03 to +1.43 eV. Within 1.5 eV of the Fermi level it is lowest (0.30) at the lower end of that range."]}, "run_times": {"this_property": ["Our DFT code, r²SCAN single point with density of states (8 atoms, 507 k-points, 2,880-point k-mesh for the density of states): 18 s on 16 vCPUs (AMD EPYC)."]}}